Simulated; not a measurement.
{"property": "adsorption energy", "adsorbate": "Cl", "adsorbate_name": "chlorine atom", "adsorbate_formula": "Cl", "surface": "a free monolayer of h-BN", "series": ["Adsorption of single atoms on a free monolayer of h-BN, changing the element", "Adsorption of Cl on layered materials, changing the material"], "definition": "The energy of the slab with one adsorbate, less those of the relaxed clean slab and the free adsorbate, so that a negative one means binding. It has no zero-point, thermal or spin–orbit term.", "method": "Plane-wave PAW DFT, with a dipole correction and Gaussian smearing of 0.01 eV, extrapolated to none. r²SCAN+rVV10 relaxed the slabs at a cutoff of 570 eV with the Γ point. rev-vdW-DF2, RPBE-D3, HSE06-D3 and ωB97M-V are self-consistent single points on those structures, at 510 eV (570 for ωB97M-V). D3 is the dftd3 library's, with zero damping for RPBE and Becke–Johnson damping for HSE06. The free adsorbate is in a box, at Γ. The DFT code's cutoffs are the middle of a smooth edge, and its single points have its search for lower electronic states. Its runs with the adsorbate are spin-polarised, with the total moment held.", "slab": "The sheet has the bulk crystal's lattice, and one atom is held so that it can't drift. Its cell has 25 B and 25 N, and one adsorbate on one side, which is 0.74 per nm².", "search": "The learned potential PET-MAD with D3 proposed poses from 64 starts and 8 further moves. DFT took a few steps in 6 trials, and went on to relax 4. The search didn't look for reactions with the surface or for sites beneath it, which may lie lower. Starts were put in contact, so a barrier may lie between the gas and a structure here.", "known_errors": "Against 9 measured energies of hydrocarbons, N₂ and CO on graphite or graphene, r²SCAN+rVV10 passed our check. It missed them by 0.01 eV on average (3% of their mean), and changes between like cases by 0.02 eV (7%). The other methods' errors in the energies were 6% in rev-vdW-DF2 and 6% in RPBE-D3. None of those adsorbates had Cl, so this case counts as unchecked. In 76 adsorptions of molecules on silicon and, less often, its oxide and nitride, mostly weak ones, the mean differences from our values corrected to CCSD(T) were 8% (0.05 eV) for r²SCAN+rVV10, 10% for rev-vdW-DF2, 12% for ωB97M-V, 15% for RPBE-D3 and 17% for HSE06-D3. In 70 random cases, two searches that were at least as thorough as this one differed by over 0.05 eV in five (by up to 1.2 eV, or about 50%), and in a sixth only one of them found a minimum with the molecule whole. So a lower structure is missed in a few per cent or more. In 25 cases, 1.3 to 2 times the area moved the energy by 0.02 eV on average (1%), and 0.19 at most. In 27 cases on nine crystalline faces, a slab half as thick again moved it by 0.01 eV on average (1%) and 0.08 at most, but on rutile TiO₂(110) the thickness moved it by up to 0.3 eV (12%).", "adsorption_energy_eV": {"r²SCAN+rVV10": -0.65, "rev-vdW-DF2": -0.73, "RPBE-D3": -0.62, "HSE06-D3": -0.51, "ωB97M-V": -0.37}, "agreement": "The 5 functionals agree on the sign. They span 0.36 eV, or 55% of r²SCAN+rVV10's value.", "the_same_from_half_of_Cl2_eV": {"r²SCAN+rVV10": 0.66, "rev-vdW-DF2": 0.69, "RPBE-D3": 0.68, "HSE06-D3": 0.8, "ωB97M-V": 0.88}, "in_r²SCAN+rVV10": {"geometry": {"about": "A bond here is a distance within 0.4 Å of the sum of two covalent radii, or 0.3 Å with H, and a partial one within about 0.7 Å.", "binding": "It is near enough to the surface's N for a long or partial bond.", "bonds_to_the_surface": {"adsorbate Cl to surface N (which had bonds to 3 B)": {"ang": [2.54]}}, "height_of_its_lowest_Cl_over_the_outermost_B_and_N_ang": 2.58, "largest_move_in_the_slab_but_for_H_ang": {"N": 0.03}, "shortest_distance_to_its_periodic_images_ang": 12.5}, "parts_of_the_energy_eV": {"straining_the_slab": 0.05, "joining_the_two_in_those_shapes": -0.7}, "rVV10's_term_within_the_whole_eV": -0.1, "bader_charges_e": {"net_on_the_adsorbate's_atoms": -0.3, "at_its_closest_bonds_before_and_after": {"surface N (which had bonds to 3 B)": [-2.31, -2.1]}}, "shift_of_the_vacuum_level_on_adsorption_eV": 0.57, "moments_muB": {"free_adsorbate": 1.0, "clean_slab": 0.0, "slab_with_the_adsorbate": 1.0, "of_which_on_the_adsorbate_by_hirshfeld": 0.63, "largest_on_an_atom_of_the_slab": {"N": 0.26}}, "vibrations": {"about": "Harmonic and unscaled. The slab is fixed. Modes against the surface are rough, and those under 100 cm⁻¹ aren't listed.", "adsorbed_per_cm": [153], "change_of_zero_point_energy_on_adsorption_eV": 0.02}, "structure": {"about": "In Å, from the slab's nearest atom, with z along the outward normal.", "cell_ang": [[12.503, 0.0, 0.0], [-6.251, 10.828, 0.0], [0.0, 0.0, 17.0]], "adsorbate": ["Cl 0.00 0.01 2.54"], "nearest_atoms_of_the_slab": ["N 0.00 0.00 0.00", "B 1.27 0.73 -0.01", "B -1.27 0.73 -0.01", "B 0.00 -1.46 -0.01", "N 1.25 2.17 -0.04", "N -1.25 2.17 -0.05", "N 2.50 0.00 -0.04", "N -2.50 0.00 -0.05", "N -1.25 -2.17 -0.05", "N 1.25 -2.17 -0.04", "B 0.00 2.89 -0.04", "B -2.50 -1.44 -0.04", "B 2.50 -1.44 -0.03"]}}, "orbital_levels_from_the_vacuum_eV": {"about": "A thin slab's edges differ from a thick crystal's, and may be those of either face. An empty level within 1.2 eV of the vacuum is left out.", "r²SCAN+rVV10": {"clean_slab_over_the_whole_zone": {"highest_filled": -6.03}, "free_adsorbate": {"highest_filled": -8.41, "lowest_empty": -7.13}, "clean_slab_on_the_mesh": {"highest_filled": -6.44}, "with_the_adsorbate_on_the_mesh": {"highest_filled": -6.97, "lowest_empty": -5.64, "shares_of_those_on_the_adsorbate": [0.03, 0.63]}}, "HSE06": {"clean_slab_over_the_whole_zone": {"highest_filled": -6.57}, "free_adsorbate": {"highest_filled": -9.18, "lowest_empty": -6.64}, "clean_slab_on_the_mesh": {"highest_filled": -7.0}, "with_the_adsorbate_on_the_mesh": {"highest_filled": -7.47, "lowest_empty": -5.25, "shares_of_those_on_the_adsorbate": [0.01, 0.67]}}}, "runs_below": "They are those on the slab with its adsorbate, and any that ran out of memory. The references' had like inputs, and are left out with their warnings. The first steps were stopped after six on purpose, which the DFT code can call a failure.", "run_times": ["search for poses with the learned potential PET-MAD-S 1.6.0 and D3 (51 atoms): 223 s on 16 vCPUs (AMD EPYC).", "r²SCAN+rVV10 first steps from several poses in the DFT code, 2 runs (51 atoms): 64 to 264 s each on 8 vCPUs (AMD EPYC).", "r²SCAN+rVV10 relaxation, 3 runs (51 atoms): 44 to 92 s each on 8 vCPUs (AMD EPYC).", "r²SCAN+rVV10 forces at displaced structures, for vibrations, in the DFT code (51 atoms): 145 s on 8 vCPUs (AMD EPYC).", "r²SCAN+rVV10 single point (51 atoms): 100 s on 8 vCPUs (AMD EPYC).", "rev-vdW-DF2 and RPBE single points (51 atoms): 44 s on 8 vCPUs (AMD EPYC).", "HSE06 single point (51 atoms): 21 s on one H200.", "ωB97M-V single point (51 atoms): 24 s on one H200."]}